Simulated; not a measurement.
{"formula": "Pd4Cu", "space_group": "I4/mmm", "property": "magnetocrystalline anisotropy and orbital moments", "method": {"name": "r²SCAN with spin–orbit coupling, in the projected form, by second variation, summed by tetrahedra", "program": "dft", "known_error": "On 20 ferromagnetic metals in our tests, given their measured structures and orders, it had the measured easy direction for 16 and the anisotropy constant within a factor of two for 10, but another order can reverse its sign. r²SCAN has no unique form for spins that can tilt. On 60 random magnets with small cells, in the DFT code but with smearing, older PAW data and coarser k-meshes, the spin–orbit part in its multicollinear form, which we trust less, differed from the projected form's by a median of 21%, and had the other sign for 6. In the projected form, second variation came within 10% of self-consistent runs for 56 of the 58 of those that had both."}, "notes": ["The anisotropy is for 0 K, and includes the dipolar energy. We haven't tested the orbital moments against measurements.", "An element's sites are numbered as they come in the structure."], "caution": "Some of these results are doubtful; see the notes after them.", "structure": {"cell": {"a": 2.758, "c": 18.775}, "sites": [["Pd", "4e", 0, 0, 0.1978], ["Pd", "4e", 0, 0, 0.4077], ["Cu", "2a", 0, 0, 0]], "relaxed_in": "r²SCAN", "starting_structure": "a calculated one from the Alexandria database"}, "values": {"anisotropy_constant_MJ_per_m3": -0.18, "anisotropy_energy_meV_per_magnetic_atom": -0.02, "easy_plane_at_right_angles_to": "c", "direction_is_clear_of_the_k_point_error": false, "spin_magnetisation_T": 0.16, "orbital_moments_μB": {"spins along c": {"Pd1": 0.043, "Pd2": 0.025, "Cu": 0.003}, "spins along [110]": {"Pd1": 0.048, "Pd2": 0.024, "Cu": 0.002}}}, "ground_state": {"method": "r²SCAN", "program": "dft", "energy_above_hull_meV_per_atom": 4, "magnetic_order": "ferromagnetic", "kind_of_order_is_decided_in_this_method": false}, "notes_on_the_results": {"notes": ["Spin–orbit coupling is added to the collinear state by second variation. In r²SCAN the spin moments within atomic spheres are Pd1 0.32, Pd2 0.17, Cu 0.05 μB.", "The spins come out lying in the plane at right angles to c. Along c they cost 0.0203 meV per magnetic atom more, so K = −0.183 MJ/m³, to within about 0.110 from the k-points and how they are summed. K is too near its error, so which direction is easier isn't settled.", "In meV per magnetic atom, the energy along [110] less that along c is made of −0.0300 from spin–orbit coupling in second variation with smearing, +0.0098 from removing the smearing and −0.0002 from the dipolar fields between the atoms (without a sample's shape). Half the change in each element's spin–orbit energy is Pd −0.0241, Cu −0.0010. That splits what two elements cause together equally between them, and would add up to the first part if second order were exact.", "Orbital moments are means over a site's atoms, projected on orthogonalised (Löwdin) atomic orbitals, in second variation, and positive where parallel to the atom's spin.", "The anisotropy field 2|K|/M would be 2.91 T, but no field, magnetic hardness or energy product is given as a value, since K's sign isn't settled.", "The dipolar part is summed over the spin density of the run without spin–orbit coupling. It leaves out each atom's field on itself, taking an atom to be all the points that lie nearest to it.", "In its projected form, r²SCAN sees the spin density only along the direction that is being tested, so a tilt of the spins away from that direction has no exchange field.", "The finest k-mesh has 5,400 points. The directions' energies are summed on it by tetrahedra, which have no smearing but converge more slowly with the k-mesh. The density, the spin and orbital moments and the elements' shares have a Gaussian smearing of 0.1 eV. The PAW data and the cutoff, of 495 eV, are the defaults of the DFT code.", "The remaining notes are on the crystal's structure and ground state.", "The magnetic order is undecided, since the lowest states are too close to rank with confidence. DFT often gives a metal weak moments that the real one lacks, so this one's may not be real."]}, "run_times": {"this_property": ["r²SCAN single point (5 atoms, 675 k-points, spin-polarised): 26 s on 4 vCPUs (Intel Xeon).", "NumPy and SciPy, dipolar sum over the spin density: 4 s on 4 vCPUs (Intel Xeon).", "r²SCAN single point with force-theorem magnetic anisotropy, continued from the converged state (5 atoms, 675 k-points, 5,400-point k-mesh for the non-self-consistent bands, spin-polarised): 3.7 min on 4 vCPUs (Intel Xeon).", "Together these used 17 vCPU-minutes."]}}